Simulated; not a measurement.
{"title": "Selective deposition: binding and first reactions of RuO₄ [ruthenium tetroxide] on amorphous HfO₂ with 6.7 OH per nm²", "notation": "A star marks what is bound to the surface.", "series": [{"series": "Selective deposition: RuO₄ [ruthenium tetroxide] on each surface", "what_changes": "the surface"}, {"series": "Selective deposition: each precursor on amorphous HfO₂ with 6.7 OH per nm²", "what_changes": "the precursor"}], "method": {"slab": "The slab was cut from a glass that the learned potential PET-MAD-S 1.6 quenched from the melt, and that r²SCAN+rVV10 relaxed to zero stress. Its lower part is held, and carries three split water molecules. That potential placed the water, and annealed the slab, and r²SCAN+rVV10 then chose among several forms. For this record DFT relaxed all but the 49 held atoms of the slab's 105 (Hf₂₈H₁₄O₆₃), in a periodic cell of 11.05 by 10.82 Å at 92° (1.19 nm²) that is 30 Å high.", "dft": "Plane-wave PAW DFT, with a cutoff of 540 eV (around which the plane waves fade out), the Γ point alone, Gaussian smearing of 0.01 eV and a dipole correction. Each gas is one molecule in a box, at the same cutoff. Structures were converged on r²SCAN+rVV10's own forces, to 0.03 eV/Å unless a doubt says otherwise, by our optimiser, in which a learned potential only chooses the next point. Each energy is then a single point with a search for lower electronic states, magnetic ones included. The values in HSE06-D3(BJ), optB88-vdW and rev-vdW-DF2 are such single points on r²SCAN+rVV10's structures, and not those methods' own minima or saddles. ωB97M-V was run only where r²SCAN+rVV10 gives the slab a gap of over 1.2 eV in all the states concerned.", "search_for_poses": "Poses of the whole molecule were proposed by the learned potential PET-MAD-S 1.6.0 and another learned potential, from 208 starts and by brief heating. DFT relaxed 7 of the lowest. The bound state is the lowest that stayed whole, of those and of the reactions' own starts, and a lower one may exist.", "search_for_reactions": "The sorts of reaction were chosen by rule, from the molecule's groups and the face's sites. Each was searched with the potential PET-MAD (PET-MAD-S 1.6, learned from r²SCAN without spin), with D3(BJ) added, from many docked starts at a few sites of each kind and from the lowest poses, by climbing from half-made bonds and by driving them. A second search with a learned potential proposed further paths. DFT followed the likeliest paths of the likeliest sorts, going by their tops and by how firmly their products are held. A product is its own path's, and a lower one may lie at another site. A saddle has a negative curvature in DFT, and was followed down on both sides. No barrier was searched for between the gas, the bound state and a path's own start. A lower path, or another reaction altogether, may exist.", "warnings": "The optimiser's points go through the program's interface for dynamics, which can warn of a trajectory's energy whenever the search jumps to an unrelated structure. A real change of electronic state at a given structure shows against its single point, and is then listed as a doubt.", "states": "All of these are r²SCAN+rVV10's, unless a key names another method. An atom's number is its place in the cell, and a bonded neighbour is any atom within about 1.3 times the sum of the covalent radii, which at a saddle can be a mere contact. Energies count from the surface before the step, with any arriving gas far away. An imaginary wavenumber is from DFT's curvature along a direction that the optimiser's model gave, so its size is a lower limit. A slab's gap and edges are those of the whole thin slab at its k-points, surface states and underside included, so they aren't the material's own. Where a molecule has no bound empty level, its LUMO is a state of its box. The dipole is the whole cell's, and is positive where its positive end is on top. Lists of vibrations hold the other atoms still, and so can give a smaller imaginary one. Positions are those of the molecule and the atoms that hold it, with the vacuum along +z."}, "known_errors": ["This method's transition states missed our check against measurements: r²SCAN+rVV10 put 18 of 19, mostly of small molecules on silicon and metals, lower against the gas than experiments do, and was off by 0.38 eV on average (76% of their mean size, or 3.7 decades in a rate at 250 °C), and rev-vdW-DF2 by 0.30 eV (59%). A second check judged r²SCAN+rVV10's mean errors by pass marks that we fixed beforehand. Its measurements are mostly of small molecules, and its desorptions mostly of weakly bound ones, near 200 K. The 55 free-energy barriers to desorption from metals were 22% off, mostly too high, which passes, but is no better than guessing one value for all (rev-vdW-DF2 was 30% off, mostly too low, and misses). Without Au and Ag r²SCAN+rVV10's error is 32%, which would miss. The 31 on bare oxides and graphite were 18% off, which passes (rev-vdW-DF2 was 29% off, and misses). The 20 prefactors of desorption were 1.5 decades off, mostly too high, which only just passes, but is no better than guessing one value for all. The 16 free-energy barriers to a first reaction on metals were 26% off, mostly too low, which misses (rev-vdW-DF2 was 26% off, mostly too low, and misses). The 14 free-energy barriers to a layer's decomposition on metals were 51% off, mostly too high, which misses, and is no better than guessing one value for all (rev-vdW-DF2 was 50% off, and misses). The worst was four times too high, in a perfect layer that left its fragments no free site, and 3 more layers gave no value. The 10 chances that a precursor reacts at a collision were 4.2 decades off, too high in 8, which misses, and is no better than guessing one value for all (rev-vdW-DF2 was 4.0 decades off, too high in 8, and misses). About half of those references are our estimates from the dose that saturates a face, whereas the calculation is for its best site. The 12 chances that H₂ or CH₄ reacts at a collision with a metal were 1.6 decades off, too high in 12, which passes (rev-vdW-DF2 was 1.0 decades off, too high in 10, and passes). The 43 full layers' densities were 27% off, which misses. On metals the outcome was right for 42 of 43 molecules that react on heating, and 18 of 27 that leave whole, which misses. Another 5 of its slowest cases hadn't ended. No rate was checked for a precursor of Mo, Ru or Hf, on a native oxide, or for any precursor on a layer.", "In r²SCAN+rVV10, 39 bound states moved by 0.02 eV on average (1% of the binding), and by 0.2 eV at most. The tops of 34 fastest reactions moved by 0.11 eV (11% of the barrier): four were lower by 0.1 to 0.5 eV, and three were higher, the worst by 0.8 and 1.2 eV. Once a slower reaction's top fell by 0.5 eV, which made it the fastest. Both searches share their potentials and their rules for sites, so they can miss the same path.", "Outside the rates, energies are electronic ones, extrapolated to no smearing, with no zero-point, thermal or entropy terms and no spin–orbit coupling. They hold for this slab and coverage, and the slab's size wasn't varied for this case.", "The face is one ideal slab, without steps, defects or impurities other than any that its description names, and it carries one such molecule in each cell.", "These are calculated steps on ideal slabs, and no forecast of whether or where a film grows, even where the methods agree. A rule that we built on such steps called 22 of 50 published cases of selective deposition rightly (44%), where always saying “no selectivity” gets 25."], "doubts": ["This is one patch of 1.2 nm² of one glass, whose sites differ from each other and from other patches'.", "Some of these results are doubtful; see the notes after them."], "binding": {"value": {"quantity": "adsorption energy, which is negative where it binds. With its sign turned it's the barrier to desorption, if none lies in the way of adsorption", "eV": {"r²SCAN+rVV10": -0.91, "HSE06-D3(BJ)": -0.76, "optB88-vdW": -0.85, "rev-vdW-DF2": -0.65}, "agreement": "The slab's 4 methods with dispersion agree on the sign, and span 0.26 eV, or 29% of r²SCAN+rVV10's value."}, "relaxed_poses_above_the_lowest_in_r²SCAN+rVV10_eV": "0.00, 0.00, 0.05, 0.06, 0.08, 0.08, 0.09. These are the relaxations' own energies, before any search for a lower magnetic state.", "held_by": "2 bonds between its O and the face's Hf", "shortest_distances_Å": {"its O to the face's Hf": 2.46}, "states": {"the surface alone": {"bonded_neighbours_Å": {"Hf73": "O59 1.95, O63 2.05, O76 2.08, O77 2.09, O66 2.20, O67 2.23", "Hf79": "O65 2.09, O51 2.10, O75 2.12, O53 2.15, O78 2.15, O97 2.16, O81 2.31"}, "bader_charges_e": {"Hf73": 2.67, "Hf79": 2.7}, "gap_eV": {"r²SCAN+rVV10": 4.29, "HSE06-D3(BJ)": 5.31}, "band_edges_from_the_vacuum_eV": {"r²SCAN+rVV10": {"highest_filled": -5.69, "lowest_empty": -1.4}, "HSE06-D3(BJ)": {"highest_filled": -6.39, "lowest_empty": -1.07}}, "dipole_e_Å": 0.45}, "the free molecule": {"bonded_neighbours_Å": {"Ru106": "O110 1.68, O107 1.68, O109 1.68, O108 1.68", "O108": "Ru106 1.68", "O109": "Ru106 1.68"}, "bader_charges_e": {"Ru106": 2.42, "O108": -0.61, "O109": -0.61}, "homo_lumo_gap_eV": {"r²SCAN+rVV10": 3.5, "HSE06-D3(BJ)": 4.49}}, "the bound molecule": {"bonded_neighbours_Å": {"Hf73": "O59 1.98, O63 2.07, O76 2.10, O77 2.10, O66 2.20, O67 2.23, O108 2.46", "Hf79": "8 O at 2.09 to 2.62", "Ru106": "O110 1.68, O107 1.68, O109 1.70, O108 1.71", "O108": "Ru106 1.71, Hf73 2.46", "O109": "Ru106 1.70, Hf79 2.62"}, "bader_charges_e": {"Hf73": 2.7, "Hf79": 2.71, "Ru106": 2.4, "O108": -0.75, "O109": -0.71, "sum over the atoms from the gas": -0.26}, "gap_eV": {"r²SCAN+rVV10": 0.1, "HSE06-D3(BJ)": 0.41}, "dipole_e_Å": 0.37}}, "vibrations": {"method": "r²SCAN+rVV10, harmonic, with imaginary wavenumbers written as negative", "moving_atoms": "O4Ru", "zero_point_energy_less_the_reactants_eV": 0.01, "wavenumbers_per_cm": [973, 969, 931, 892, 357, 352, 340, 320, 304, 138, 96, 87, 72, 53, 28]}, "positions_Å": "O59 -4.06 -0.36 13.52; O63 -2.20 1.71 14.30; O66 -4.50 1.85 15.12; O67 -2.80 -2.06 14.85; Hf73 -3.14 0.12 15.22; O76 -1.09 -0.31 15.39; O77 -4.66 -0.25 16.63; Hf79 1.83 3.31 15.19; Ru106 -0.81 1.43 17.85; O107 -0.87 2.24 19.32; O108 -2.41 1.04 17.37; O109 -0.15 2.47 16.68; O110 0.16 0.07 18.02"}, "reactions": [{"sort": "addition of the face's O–H to its oxo ligand", "equation": "O–H* + RuO₄ → O–RuO₃(OH)*", "reacting_bonds": {"where_the_path's_search_began": "at an OH bonded to one Hf, with that group's own hydrogen", "bonds_to_form": ["H101–O107", "Ru106–O100"], "bonds_to_break": ["O100–H101"]}, "outcome": "One saddle was found on the path.", "values": [{"quantity": "barrier, from the bound molecule to the highest saddle", "eV": {"r²SCAN+rVV10": 1.33, "HSE06-D3(BJ)": 1.54, "optB88-vdW": 1.41, "rev-vdW-DF2": 1.34}, "agreement": "The slab's 4 methods with dispersion span 0.21 eV, or 16% of r²SCAN+rVV10's value."}, {"quantity": "energy of the highest saddle, from the reactants apart", "eV": {"r²SCAN+rVV10": 0.42, "HSE06-D3(BJ)": 0.78, "optB88-vdW": 0.56, "rev-vdW-DF2": 0.69}, "agreement": "The slab's 4 methods with dispersion agree on the sign, and span 0.36 eV, or 86% of r²SCAN+rVV10's value."}, {"quantity": "reaction energy with all the products on the surface, from the reactants apart", "eV": {"r²SCAN+rVV10": -0.08, "HSE06-D3(BJ)": 0.31, "optB88-vdW": 0.06, "rev-vdW-DF2": 0.23}, "agreement": "The slab's 4 methods with dispersion disagree on the sign, and span 0.39 eV, about a value near zero."}], "states": [{"state": "the path's start", "is": "a minimum", "energy_eV": -0.61, "lengths_Å": {"H101–O107": 2.46, "Ru106–O100": 2.16, "O100–H101": 0.96}, "bonded_neighbours_Å": {"O100": "H101 0.96, Ru106 2.16, Hf71 2.18", "H101": "O100 0.96", "Ru106": "O108 1.69, O110 1.70, O107 1.72, O109 1.79, O100 2.16, O103 2.36", "O107": "Ru106 1.72"}, "bader_charges_e": {"O100": -1.19, "H101": 0.59, "Ru106": 2.49, "O107": -0.69, "sum over the atoms from the gas": -0.27}, "gap_eV": {"r²SCAN+rVV10": 0.49, "HSE06-D3(BJ)": 1.37}, "dipole_e_Å": 0.17, "other_bonds_since_the_reactants": "Hf71–O109 and O103–Ru106 formed"}, {"state": "the saddle", "is": "a saddle", "energy_eV": 0.42, "lengths_Å": {"H101–O107": 1.18, "Ru106–O100": 2.03, "O100–H101": 1.24}, "angles_deg": {"O100–H101–O107": 132, "H101–O100–Ru106": 75}, "imaginary_wavenumber_per_cm": 1383, "bonded_neighbours_Å": {"O100": "H101 1.24, Ru106 2.03, Hf71 2.10", "H101": "O107 1.18, O100 1.24", "Ru106": "O110 1.69, O108 1.69, O109 1.75, O107 1.85, O100 2.03", "O107": "H101 1.18, Ru106 1.85"}, "bader_charges_e": {"O100": -1.1, "H101": 0.62, "Ru106": 2.44, "O107": -0.89, "sum over the atoms from the gas": -0.4}, "gap_eV": {"r²SCAN+rVV10": 0.46, "HSE06-D3(BJ)": 1.3}, "dipole_e_Å": 0.19, "other_bonds_since_the_reactants": "Hf71–O109 formed"}, {"state": "the path's end", "is": "a minimum", "energy_eV": -0.08, "lengths_Å": {"H101–O107": 0.97, "Ru106–O100": 1.86, "O100–H101": 2.07}, "bonded_neighbours_Å": {"O100": "Ru106 1.86, Hf71 2.13", "H101": "O107 0.97", "Ru106": "O108 1.70, O110 1.71, O109 1.75, O100 1.86, O107 1.99, O103 2.38", "O107": "H101 0.97, Ru106 1.99"}, "bader_charges_e": {"O100": -0.94, "H101": 0.58, "Ru106": 2.46, "O107": -1.0, "sum over the atoms from the gas": -0.53}, "gap_eV": {"r²SCAN+rVV10": 0.46, "HSE06-D3(BJ)": 1.27}, "dipole_e_Å": 0.1, "other_bonds_since_the_reactants": "Hf71–O109 and O103–Ru106 formed"}], "vibrations_at_its_top": {"method": "r²SCAN+rVV10, harmonic, with imaginary wavenumbers written as negative", "moving_atoms": "HO5Ru", "zero_point_energy_less_the_reactants_eV": -0.08, "wavenumbers_per_cm": [1858, 1101, 936, 927, 817, 802, 661, 516, 480, 387, 360, 354, 300, 268, 222, 192, 140, 105, 76, 37, -1387]}, "positions_Å": {"the saddle": "Hf71 7.40 6.66 15.40; O100 6.06 7.77 16.58; H101 5.13 8.24 17.26; Ru106 6.64 7.53 18.51; O107 5.00 8.38 18.43; O108 6.51 6.93 20.09; O109 7.71 6.42 17.67; O110 7.64 8.88 18.65", "the path's end": "Hf71 7.41 6.65 15.40; O100 5.96 7.77 16.50; H101 4.51 8.80 17.57; O103 5.19 5.66 18.31; Ru106 6.52 7.63 18.27; O107 4.71 8.44 18.45; O108 6.28 7.29 19.91; O109 7.67 6.45 17.67; O110 7.45 9.05 18.34"}}], "rates": {"about": "Rates are by transition-state theory, from each named method's energies on r²SCAN+rVV10's structures, with a value for each temperature. The spread is the range of the methods' logarithms. rev-vdW-DF2 and optB88-vdW are close kin, so their agreement shows little. Gases are ideal, with their translation, rigid rotation, symmetry number and spin. Calculated vibrations are r²SCAN+rVV10's harmonic ones, of the whole molecule and of the surface's light atoms that it engages. A small imaginary one counts as real, and any under 50 cm⁻¹ is raised to that. Every site is taken to cover 0.2 nm², to match the calculated one, to ignore its neighbours and to trap each molecule that strikes it while it's empty. Desorption follows from that by detailed balance. “At once” marks a constant over kT/h, about 10¹³ s⁻¹, where this theory fails and no spread is given. A reaction's rate is how fast an unreacted site is converted for good, if that were its only reaction. A product can fall back until its by-product leaves, or until a further step uses it up, which is assumed to take a second. Only the time that a site spends unreacted is counted, so a rate can exceed that step's. The rate includes the wait for a molecule, so it can't exceed the collisions, and methods that all reach that limit may still differ on the barrier. Tunnelling, other conformers and a weakly bound molecule's free gliding are left out, so the spread isn't the whole error. These are single steps on an ideal face, and not rates of growth.", "celsius": [150, 250, 350, 450], "gas_pressure_Pa": 10, "log10_collisions_with_a_site_per_second": [4.3, 4.3, 4.2, 4.2], "the_whole_molecule": {"vibrations": "calculated", "entropy_of_adsorption_J_per_mol_K_at_250_C_and_1_bar": -149, "desorption": {"log10_prefactor_per_second_at_250_C": 15.8, "arrhenius_activation_energy_eV_at_250_C": {"r²SCAN+rVV10": 0.8, "rev-vdW-DF2": 0.55, "optB88-vdW": 0.74, "HSE06-D3(BJ)": 0.65}, "log10_rate_constant_per_second": {"r²SCAN+rVV10": [6.2, 8.1, 9.3, 10.2], "rev-vdW-DF2": [9.3, 10.6, 11.4, 12.0], "optB88-vdW": [6.9, 8.7, 9.8, 10.6], "HSE06-D3(BJ)": [8.1, 9.6, 10.6, 11.2], "spread": [3.1, 2.5, 2.1, 1.8]}}, "log10_share_of_sites_taken_if_it_did_not_react": {"r²SCAN+rVV10": [-1.9, -3.8, -5.1, -6.0], "rev-vdW-DF2": [-5.0, -6.3, -7.2, -7.8], "optB88-vdW": [-2.6, -4.4, -5.6, -6.4], "HSE06-D3(BJ)": [-3.8, -5.3, -6.3, -7.1], "spread": [3.1, 2.5, 2.1, 1.8]}}, "reactions": [{"equation": "O–H* + RuO₄ → O–RuO₃(OH)*", "note": "By r²SCAN+rVV10 at 150 °C its product mostly falls back, so its rate rests on the assumed further step, and would be higher if that is quicker.", "vibrations": "calculated", "over_its_transition_state_from_the_bound_molecule": {"log10_prefactor_per_second_at_250_C": 11.4, "arrhenius_activation_energy_eV_at_250_C": {"r²SCAN+rVV10": 1.23, "rev-vdW-DF2": 1.23, "optB88-vdW": 1.3, "HSE06-D3(BJ)": 1.43}, "log10_rate_constant_per_second": {"r²SCAN+rVV10": [-3.2, -0.4, 1.5, 2.8], "rev-vdW-DF2": [-3.3, -0.5, 1.4, 2.8], "optB88-vdW": [-4.1, -1.1, 0.9, 2.3], "HSE06-D3(BJ)": [-5.7, -2.4, -0.2, 1.4], "spread": [2.5, 2.0, 1.7, 1.4]}}, "log10_reverse_rate_constant_per_second": {"r²SCAN+rVV10": [8.6, 9.5, 10.1, 10.6], "rev-vdW-DF2": [9.1, 9.9, 10.5, 10.9], "optB88-vdW": [8.7, 9.6, 10.2, 10.6], "HSE06-D3(BJ)": [8.9, 9.8, 10.4, 10.8], "spread": [0.5, 0.4, 0.4, 0.3]}, "log10_rate_of_first_reaching_its_product_per_site_per_second": {"r²SCAN+rVV10": [-5.2, -4.3, -3.6, -3.2], "rev-vdW-DF2": [-8.3, -6.8, -5.8, -5.0], "optB88-vdW": [-6.7, -5.5, -4.7, -4.1], "HSE06-D3(BJ)": [-9.4, -7.7, -6.5, -5.7], "spread": [4.2, 3.4, 2.9, 2.5]}, "log10_rate_per_site_per_second": {"r²SCAN+rVV10": [-13.8, -13.8, -13.8, -13.7], "rev-vdW-DF2": [-17.4, -16.7, -16.3, -15.9], "optB88-vdW": [-15.4, -15.1, -14.9, -14.7], "HSE06-D3(BJ)": [-18.4, -17.5, -16.9, -16.4], "spread": [4.6, 3.7, 3.1, 2.7]}}]}, "notes_on_the_results": {"doubts": ["The single point of the bound molecule has a force of 0.14 eV/Å, where the run that made its structure had 0.03."]}, "run_times": ["placing of the adsorbate's starts, by geometry alone: 2 s on 4 vCPUs (AMD EPYC).", "relaxations with a learned potential, and not DFT, 2 runs (110 atoms): 1 to 27 s each on one shared H100.", "anneals by molecular dynamics, and relaxations with a learned potential, and not DFT, 2 runs (110 atoms): 46 to 62 s each on one shared H100.", "search for poses with the learned potential PET-MAD-S 1.6.0 and D3 (110 atoms): 942 s on 16 vCPUs (Intel Xeon).", "r²SCAN+rVV10 relaxation, with the learned potential PET-MAD choosing the steps, 10 runs (105 to 110 atoms): 42 to 117 s each on 16 vCPUs (AMD EPYC, Intel Xeon).", "r²SCAN+rVV10 single point, with a search for lower electronic states, 7 runs (105 to 110 atoms): 71 to 334 s each on 16 vCPUs (AMD EPYC, Intel Xeon).", "r²SCAN+rVV10 relaxation of a molecule in the DFT code, with the learned potential PET-MAD choosing the steps (5 atoms): 27 s on 8 vCPUs (AMD EPYC).", "r²SCAN+rVV10 single point of a molecule in the DFT code, with a search for lower electronic states (5 atoms): 35 s on 8 vCPUs (AMD EPYC).", "search for the step's paths with the learned potential PET-MAD and D3(BJ) (110 atoms): 3,442 s on 16 vCPUs (Intel Xeon).", "first guesses at the step's saddles with the learned potential PET-MAD and D3(BJ) (110 atoms): 591 s on 16 vCPUs (AMD EPYC).", "searches for saddles and their ends with a learned potential, and not DFT, 3 runs (110 atoms): 47 to 197 s each on one shared H100.", "turning groups about their bonds, with no energies: 2 s on 4 vCPUs (Intel Xeon).", "checks of the proposed structures with the learned potential PET-MAD and D3(BJ) (110 atoms): 254 s on 8 vCPUs (AMD EPYC).", "r²SCAN+rVV10 search for saddles and their ends in the DFT code, with the learned potential PET-MAD choosing the steps (110 atoms): 1,620 s on 16 vCPUs (AMD EPYC).", "rev-vdW-DF2 single point of a molecule in the DFT code, with a search for lower electronic states (5 atoms): 14 s on 8 vCPUs (AMD EPYC).", "optB88-vdW single point of a molecule in the DFT code, with a search for lower electronic states (5 atoms): 13 s on 8 vCPUs (AMD EPYC).", "HSE06-D3(BJ) single point of a molecule in the DFT code, with a search for lower electronic states (5 atoms): 16 s on 8 vCPUs (AMD EPYC).", "rev-vdW-DF2 single point, with a search for lower electronic states, 2 runs (105 to 110 atoms): 46 to 237 s each on 16 vCPUs (AMD EPYC).", "optB88-vdW single point, with a search for lower electronic states, 2 runs (105 to 110 atoms): 49 to 224 s each on 16 vCPUs (AMD EPYC, Intel Xeon).", "HSE06-D3(BJ) single point, with a search for lower electronic states, 2 runs (105 to 110 atoms): 17 to 21 s each on one H200.", "rev-vdW-DF2 single points on 3 structures in the DFT code, with a search for lower electronic states (110 atoms): 389 s on 16 vCPUs (AMD EPYC).", "optB88-vdW single points on 3 structures in the DFT code, with a search for lower electronic states (110 atoms): 287 s on 16 vCPUs (AMD EPYC).", "HSE06-D3(BJ) single points on 3 structures in the DFT code, with a search for lower electronic states (110 atoms): 82 s on one H200.", "r²SCAN+rVV10 force constants by finite differences in the DFT code, 5 runs (105 to 110 atoms): 272 to 1,192 s each on 16 vCPUs (AMD EPYC, Intel Xeon).", "r²SCAN+rVV10 force constants by finite differences in the DFT code (5 atoms): 96 s on 8 vCPUs (AMD EPYC)."]}